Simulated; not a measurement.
{"material": "amorphous SiO₂/largely crystalline HfO₂ with an oxide layer of 50% La and 50% Lu, at 10.9×10¹⁴ cations/cm²", "family": "thinner and thicker dipole layers between amorphous silica and largely crystalline hafnia", "design": {"dopant": "La", "codopant": "Lu", "share": 50, "cations": 12}, "added_cations_1e14_per_cm2": {"La": 5.44, "Lu": 5.44}, "method": "Learned potentials made this structure. NEP89 quenched the two films, and PET-MAD relaxed them, and then, with every mass set to 25 u, melted the middle of the stack at 5000 K, held it at 3200 K for 4.5 ps, cooled it to 1400 K in 9 ps and then to 100 K, and relaxed it. r²SCAN at 500 eV (PAW, Γ point, dipole correction) then relaxed it for up to 12 steps, towards 0.12 eV/Å. Atoms tagged 0 stayed where the potentials put them, and those tagged 2 moved as one body. The undoped stacks' and crystalline oxides' values were calculated beforehand in the DFT code, with the same PAW files. A threshold shift is the vacuum step of a blank, which is the same stack with a layer of HfO₂, less this stack's. The blank's layer has as many cations as this one. What HSE06 adds to the blank is taken from a blank with eight. No cell was tested for whether bonds still join the silica to the hafnia.", "check_against_measurements": "At this dose the method failed its check. With La, Al and Y, mean shifts from the blank were 0.37 V off, where predicting no shift gives 0.29, though the three came out in the measured order. From the stack with no layer, which wasn't the check's zero, they were 0.20 V off. The measured values were interpolated or scaled from other doses, and the other elements and quantities are unchecked at this one. Measured with La alone, in other stacks: −55 mV for each 10¹⁴/cm² (Suarez-Segovia et al., IEEE Electron Device Letters), and −0.35 V from a cap of unknown dose (Sato et al., VLSI Symposium 2008). No measured shift was compared for Lu.", "limits": "There is no silicon channel, gate metal or fixed charge, and the layer was put at the interface by hand. The potentials have no explicit long-range electrostatics. PET-MAD's energies favour large dipoles more than r²SCAN's do, so it probably exaggerates differences between layers. The slab's free faces can set its gap. The melt's height is fixed by an assumed volume for each oxide, which the added thickness mostly repeats.", "note": "This is one small glass. Its step scatters from glass to glass by 0.6 to 1.2 V, depending on the layer, so only the mean of many is a prediction. A state's shares are as the DFT code divides it among the atoms, and another division would give other shares.", "zero_of_the_shifts": "The blank only adds HfO₂ to HfO₂, which should shift nothing, yet its vacuum step lies 0.41 ± 0.05 V from that of the stack with no layer, for an unknown cause. So the zero of these shifts is unsure by about that much, and those from the blank were mostly more negative than the measured ones.", "threshold_shift_of_all_cells_V": {"mean": -0.626, "standard_error": 0.07, "cells": 127, "mean_from_the_stack_with_no_layer": -0.213}, "r2SCAN": {"vacuum_step_hafnia_less_silica_eV": -0.227, "slab_gap_eV": 3.276, "highest_filled_state_shares": {"Si": 0.0, "O": 0.93, "Hf": 0.06, "La": 0.0, "Lu": 0.01}, "lowest_empty_state_shares": {"Si": 0.0, "O": 0.46, "Hf": 0.54, "La": 0.0, "Lu": 0.0}, "threshold_shift_V": -0.415, "largest_force_left_eV_per_angstrom": 0.086, "dopants": {"La": {"effective_coordination_number": 5.8, "oxygen_bond_angstrom": 2.463, "share_of_its_oxygens_on_Si": 0.38, "share_of_its_oxygens_on_Hf": 0.42}, "Lu": {"effective_coordination_number": 4.92, "oxygen_bond_angstrom": 2.175, "share_of_its_oxygens_on_Si": 0.39, "share_of_its_oxygens_on_Hf": 0.5}}, "Si_O_Si_bridges": 41, "oxygens_on_one_Si": 14, "O_O_bonds": 0}, "structure_from_the_learned_potentials": {"cell_angstrom": [10.5, 10.5, 31.0], "elements": "Si Si O O Si O Si O Si Si O O O O O O Si O O Si O O Si O O O O O Si O O O O Si O O Si Si O O Si O Si Si O O Si Si O O O O O O Si O O O O O O O Si O O Si O Si Si O O Si O O O O O O Hf O Hf O O O Hf O O O O O O O Hf O O Hf O O O Hf O Hf Hf Hf Hf O Hf O Hf Hf O Hf O O O O O Hf O O Hf Hf O O Hf Hf O O O O O O O O O Hf Hf O O O Hf O Hf Hf La La O Lu O O O O La O O O O Lu La O La O O O O La O Lu Lu Lu Lu O O O", "tags": "010100001110000111011110010011111110011000011100010101100011100111101110222111122111211111221222111121221221211221212112212121111211122211211112111111111111111111111111111111", "positions_angstrom": [[4.026, 0.804, 6.247], [9.189, 5.478, 10.725], [7.85, 9.579, 5.401], [7.98, 6.306, 10.037], [6.425, 9.243, 6.159], [7.815, 1.216, 8.615], [9.622, 6.257, 6.076], [5.628, 2.714, 8.894], [6.484, 9.082, 10.49], [2.591, 2.702, 10.82], [10.281, 6.486, 11.38], [0.784, 2.546, 5.556], [5.471, 4.987, 5.607], [0.204, 5.222, 5.376], [9.85, 6.064, 7.695], [5.888, 7.793, 9.668], [6.522, 1.534, 9.604], [2.117, 9.844, 9.605], [6.724, 6.075, 7.668], [6.572, 6.376, 9.25], [9.992, 4.528, 9.666], [3.483, 3.923, 10.222], [8.884, 4.456, 15.673], [9.876, 7.841, 5.729], [8.093, 5.905, 5.567], [3.421, 9.873, 12.062], [2.8, 4.302, 5.495], [1.184, 4.244, 7.569], [6.56, 7.967, 13.55], [3.702, 1.038, 14.111], [1.532, 6.086, 9.529], [2.088, 1.904, 9.5], [8.67, 0.238, 12.47], [4.701, 4.041, 9.19], [5.674, 5.16, 9.881], [3.598, 0.368, 7.78], [8.024, 10.09, 8.524], [1.404, 6.436, 11.153], [6.379, 8.708, 12.045], [4.524, 2.376, 6.091], [1.084, 0.961, 5.859], [5.212, 10.276, 5.775], [9.383, 9.387, 5.971], [10.24, 0.022, 13.083], [7.498, 4.64, 14.821], [5.812, 0.078, 10.069], [1.238, 4.073, 5.957], [2.177, 0.593, 8.569], [4.113, 4.438, 7.748], [5.895, 0.724, 12.816], [6.049, 7.687, 5.76], [2.175, 5.666, 12.321], [2.629, 0.649, 5.379], [8.028, 9.364, 9.974], [7.416, 1.293, 12.412], [6.734, 9.429, 7.761], [9.28, 9.691, 7.576], [1.032, 0.646, 7.447], [7.812, 2.444, 13.446], [10.146, 4.167, 14.696], [1.969, 7.956, 11.409], [10.432, 10.447, 5.278], [4.257, 4.004, 6.19], [7.18, 2.07, 10.988], [8.622, 4.506, 11.856], [2.029, 9.55, 11.185], [0.718, 10.276, 11.764], [0.467, 5.274, 8.589], [4.219, 0.714, 12.628], [10.499, 9.368, 14.142], [1.439, 3.081, 11.854], [6.55, 6.152, 6.074], [5.269, 9.904, 24.91], [7.735, 8.485, 23.568], [2.72, 10.028, 25.024], [9.519, 9.596, 19.808], [0.022, 0.612, 16.961], [10.447, 1.188, 23.032], [3.721, 5.278, 21.042], [10.242, 10.056, 25.066], [9.571, 1.482, 24.714], [6.361, 4.617, 17.814], [0.001, 8.321, 22.953], [7.069, 3.74, 20.62], [9.338, 4.819, 24.581], [3.359, 8.603, 16.045], [6.571, 9.422, 21.214], [2.794, 9.014, 19.994], [9.117, 1.699, 19.032], [10.381, 5.113, 22.87], [2.831, 6.686, 24.951], [7.759, 4.633, 23.397], [5.859, 2.024, 20.934], [0.334, 3.144, 24.86], [8.204, 6.511, 25.041], [6.491, 10.09, 23.34], [9.048, 5.881, 16.421], [4.374, 0.526, 20.706], [4.195, 3.244, 20.782], [5.247, 9.053, 16.704], [5.299, 1.429, 23.105], [7.647, 3.288, 18.658], [3.974, 8.368, 24.462], [1.664, 3.14, 23.334], [5.793, 6.406, 18.683], [2.487, 8.395, 23.048], [1.376, 10.091, 23.417], [2.062, 6.564, 21.235], [4.026, 1.182, 24.714], [2.477, 1.263, 20.735], [0.939, 7.601, 18.579], [9.396, 8.16, 24.618], [0.144, 6.571, 24.922], [5.006, 8.536, 22.774], [2.564, 4.933, 23.107], [7.691, 7.011, 18.889], [5.552, 1.872, 25.722], [8.854, 4.89, 21.256], [7.225, 10.276, 16.915], [8.422, 3.091, 25.422], [6.7, 6.46, 23.524], [9.454, 1.196, 21.002], [7.81, 1.001, 23.993], [1.638, 2.921, 21.38], [4.093, 5.069, 24.616], [4.691, 8.885, 20.635], [7.554, 6.446, 21.72], [9.457, 8.335, 17.128], [3.856, 5.25, 18.947], [3.25, 3.146, 24.785], [1.054, 10.377, 21.301], [5.042, 5.243, 22.832], [9.487, 3.039, 21.53], [5.322, 6.898, 24.898], [2.504, 1.277, 23.193], [1.457, 6.595, 23.353], [9.04, 10.141, 17.805], [7.594, 1.084, 21.523], [5.782, 4.424, 25.402], [4.987, 6.786, 20.606], [1.047, 8.236, 20.424], [0.746, 4.976, 17.784], [9.773, 6.37, 18.323], [6.611, 2.938, 24.483], [2.89, 3.49, 14.178], [3.975, 2.855, 18.097], [4.449, 0.409, 16.762], [9.727, 7.636, 15.124], [6.098, 1.964, 18.946], [3.776, 1.864, 11.591], [5.33, 6.884, 16.791], [0.236, 1.389, 13.771], [6.084, 1.397, 15.365], [1.248, 7.034, 15.162], [5.665, 6.564, 13.498], [2.096, 2.528, 16.288], [3.46, 5.439, 15.234], [10.009, 3.16, 12.927], [2.068, 0.186, 15.899], [8.069, 7.538, 13.795], [3.046, 7.314, 13.862], [9.886, 6.75, 20.468], [4.928, 3.107, 16.106], [8.737, 3.235, 16.775], [1.98, 1.738, 18.915], [2.462, 6.509, 17.172], [5.277, 8.53, 18.704], [5.549, 5.083, 15.632], [8.116, 8.141, 20.625], [0.395, 2.75, 17.644], [6.7, 4.688, 12.851], [9.083, 4.604, 19.24], [5.889, 8.956, 14.681], [5.07, 3.76, 13.59]]}, "structure_after_r2SCAN": {"cell_angstrom": [10.5, 10.5, 31.0], "elements": "Si Si O O Si O Si O Si Si O O O O O O Si O O Si O O Si O O O O O Si O O O O Si O O Si Si O O Si O Si Si O O Si Si O O O O O O Si O O O O O O O Si O O Si O Si Si O O Si O O O O O O Hf O Hf O O O Hf O O O O O O O Hf O O Hf O O O Hf O Hf Hf Hf Hf O Hf O Hf Hf O Hf O O O O O Hf O O Hf Hf O O Hf Hf O O O O O O O O O Hf Hf O O O Hf O Hf Hf La La O Lu O O O O La O O O O Lu La O La O O O O La O Lu Lu Lu Lu O O O", "tags": "010100001110000111011110010011111110011000011100010101100011100111101110222111122111211111221222111121221221211221212112212121111211122211211112111111111111111111111111111111", "positions_angstrom": [[4.026, 0.804, 6.247], [9.109, 5.443, 10.683], [7.85, 9.579, 5.401], [7.965, 6.358, 9.992], [6.425, 9.243, 6.159], [7.815, 1.216, 8.615], [9.622, 6.257, 6.076], [5.628, 2.714, 8.894], [6.39, 9.113, 10.422], [2.506, 2.723, 10.766], [10.202, 6.384, 11.423], [0.784, 2.546, 5.556], [5.471, 4.987, 5.607], [0.204, 5.222, 5.376], [9.85, 6.064, 7.695], [5.826, 7.793, 9.619], [6.509, 1.531, 9.589], [2.134, 9.85, 9.597], [6.724, 6.075, 7.668], [6.542, 6.392, 9.238], [9.949, 4.52, 9.632], [3.446, 3.934, 10.196], [8.558, 4.718, 15.526], [9.876, 7.841, 5.729], [8.093, 5.905, 5.567], [3.252, 9.893, 12.138], [2.8, 4.302, 5.495], [1.184, 4.244, 7.569], [6.26, 8.151, 13.499], [3.494, 1.252, 14.018], [1.484, 6.108, 9.551], [2.006, 1.947, 9.424], [8.566, 0.252, 12.424], [4.688, 4.028, 9.195], [5.662, 5.162, 9.892], [3.598, 0.368, 7.78], [8.024, 10.09, 8.524], [1.321, 6.466, 11.174], [6.159, 8.81, 11.966], [4.524, 2.376, 6.091], [1.084, 0.961, 5.859], [5.212, 10.276, 5.775], [9.383, 9.387, 5.971], [10.153, 0.12, 12.961], [7.214, 4.82, 14.605], [5.753, 0.097, 9.978], [1.238, 4.073, 5.957], [2.177, 0.593, 8.569], [4.113, 4.438, 7.748], [5.748, 0.788, 12.789], [6.049, 7.687, 5.76], [2.159, 5.771, 12.331], [2.629, 0.649, 5.379], [7.965, 9.355, 9.968], [7.3, 1.301, 12.42], [6.734, 9.429, 7.761], [9.28, 9.691, 7.576], [1.032, 0.646, 7.447], [7.716, 2.426, 13.473], [9.863, 4.359, 14.63], [1.719, 8.04, 11.403], [10.432, 10.447, 5.278], [4.257, 4.004, 6.19], [7.128, 2.058, 10.986], [8.41, 4.498, 11.76], [1.912, 9.617, 11.171], [0.6, 10.438, 11.614], [0.467, 5.274, 8.589], [4.071, 0.783, 12.604], [10.539, 9.454, 13.979], [1.366, 3.154, 11.796], [6.55, 6.152, 6.074], [4.748, 10.101, 24.755], [7.213, 8.681, 23.413], [2.198, 10.224, 24.868], [9.013, 10.019, 19.654], [-0.397, 0.923, 16.734], [9.901, 1.367, 22.854], [3.32, 5.515, 20.854], [9.721, 10.252, 24.911], [9.049, 1.678, 24.558], [6.126, 5.022, 17.639], [-0.53, 8.528, 22.796], [6.552, 4.13, 20.437], [8.816, 5.015, 24.426], [2.98, 8.935, 16.016], [6.184, 9.734, 21.168], [2.472, 9.16, 19.806], [8.775, 2.073, 18.826], [9.869, 5.353, 22.727], [2.309, 6.882, 24.796], [7.237, 4.83, 23.242], [5.43, 2.318, 20.737], [-0.187, 3.341, 24.705], [7.682, 6.707, 24.886], [5.969, 10.286, 23.185], [8.689, 6.158, 16.264], [3.994, 0.791, 20.46], [3.632, 3.416, 20.647], [4.906, 9.416, 16.61], [4.777, 1.625, 22.95], [7.279, 3.623, 18.523], [3.452, 8.564, 24.307], [1.142, 3.337, 23.179], [5.49, 6.728, 18.599], [1.965, 8.591, 22.892], [0.854, 10.287, 23.262], [1.67, 6.745, 21.066], [3.504, 1.378, 24.559], [2.079, 1.531, 20.59], [0.556, 7.882, 18.461], [8.874, 8.356, 24.463], [-0.378, 6.767, 24.767], [4.48, 8.763, 22.606], [2.043, 5.129, 22.952], [7.368, 7.354, 18.824], [5.03, 2.068, 25.567], [8.375, 5.203, 21.115], [6.85, 10.592, 16.692], [7.9, 3.287, 25.267], [6.178, 6.656, 23.369], [9.057, 1.539, 20.808], [7.288, 1.197, 23.838], [1.021, 3.054, 21.235], [3.572, 5.265, 24.461], [4.331, 9.172, 20.467], [7.102, 6.752, 21.602], [9.099, 8.663, 17.007], [3.548, 5.454, 18.8], [2.728, 3.342, 24.63], [0.723, 10.535, 21.153], [4.54, 5.433, 22.67], [8.967, 3.363, 21.38], [4.801, 7.094, 24.743], [1.982, 1.473, 23.038], [0.936, 6.791, 23.198], [8.644, 10.481, 17.641], [7.178, 1.479, 21.259], [5.26, 4.62, 25.247], [4.578, 7.062, 20.449], [0.733, 8.45, 20.321], [0.345, 5.262, 17.682], [9.396, 6.68, 18.209], [6.09, 3.134, 24.328], [2.735, 3.795, 14.061], [3.579, 3.009, 17.884], [4.116, 0.778, 16.668], [9.479, 7.902, 15.069], [5.736, 2.289, 18.766], [3.676, 1.78, 11.408], [4.977, 7.248, 16.743], [0.108, 1.48, 13.696], [5.83, 1.83, 15.219], [0.959, 7.166, 15.147], [5.473, 6.69, 13.413], [1.776, 2.832, 16.152], [3.286, 5.766, 15.125], [9.814, 3.251, 12.921], [1.71, 0.485, 15.736], [7.788, 7.903, 13.822], [2.776, 7.643, 13.881], [9.515, 7.072, 20.373], [4.629, 3.524, 15.948], [8.347, 3.525, 16.638], [1.551, 1.961, 18.767], [2.134, 6.733, 17.118], [5.079, 8.904, 18.61], [5.364, 5.505, 15.566], [7.789, 8.484, 20.585], [0.018, 3.034, 17.47], [6.394, 4.851, 12.623], [8.672, 4.946, 19.129], [5.399, 9.066, 14.547], [4.899, 3.742, 13.329]]}, "run_times": ["melt and quench of 2 cells with the learned potential PET-MAD, 64 runs (174 atoms): 2,757 to 5,370 s each on 4 vCPUs (AMD EPYC, Intel Xeon).", "r²SCAN relaxation, 128 runs (174 atoms): 119 to 1,285 s each on 16 vCPUs (AMD EPYC, Intel Xeon).", "HSE06 single point, 3 runs (174 atoms): 583 to 1,109 s each on 16 vCPUs (AMD EPYC, Intel Xeon)."]}